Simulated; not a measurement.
{"formula": "Ba5Ag", "space_group": "C2/m", "property": "relaxed structure and formation energy", "method": {"name": "r²SCAN", "program": "dft", "known_error": "On alloys and other crystals with few anions or none in our tests, it missed measured formation enthalpies by 0.05 eV per atom and volumes by 1.5% on average. Its competing phases and elements may have used any of our builds. Put on one zero, their energies agreed within 0.13 meV per atom in nine of ten, but about one magnetic run in fifty ended in another state."}, "notes": ["A learned potential took the relaxation's first steps, and DFT finished it. No distortion of lower symmetry was looked for, except any that an order of spins or orbitals brings, so the crystal may be unstable against one.", "The hull is built from a list of measured and predicted phases of these elements, in the same method. Most of those were relaxed by a learned potential and then loosely by DFT, which in a few left the potential's cell as it was.", "In our tests the cohesive energies of 22 transition metals missed by 0.4 eV per atom on average, and a compound carries its elements' errors in proportion.", "The states at the Fermi level are averaged over about 0.1 eV.", "A label such as Ba1 counts that element's sites, in the structure's order.", "The formation energy is relative to bcc Ba and fcc Ag."], "caution": "Some of these results are doubtful; see the notes after them.", "structure": {"cell": {"a": 15.197, "b": 4.324, "c": 11.03, "beta": 113.65}, "sites": [["Ba", "2a", 0, 0, 0], ["Ba", "4i", 0.3282, 0, 0.2237], ["Ba", "4i", 0.3811, 0, 0.6179], ["Ag", "2c", 0, 0, 0.5]], "relaxed_in": "r²SCAN", "before_relaxation": {"source": "a calculated one from the Alexandria database", "space_group": "C2/m", "cell": {"a": 14.995, "b": 4.33, "c": 10.768, "beta": 112.55}, "sites": [["Ba", "2a", 0, 0, 0], ["Ba", "4i", 0.3303, 0, 0.2175], ["Ba", "4i", 0.3756, 0, 0.6231], ["Ag", "2c", 0, 0, 0.5]]}}, "values": {"formation_energy_eV_per_atom": -0.073, "energy_above_hull_meV_per_atom": 16, "cohesive_energy_eV_per_atom": 2.25, "band_gap_eV": 0.0, "states_at_fermi_level_per_eV_per_atom": 0.85, "unenhanced_sommerfeld_coefficient_mJ_per_K2_per_mol_of_atoms": 2.01, "density_g_per_cm3": 3.97, "volume_Å3_per_atom": 55.33, "magnetic_order": "antiferromagnetic", "kind_of_order_is_decided_in_this_method": true, "net_moment_μB_per_formula_unit": 0.0, "dimensions_of_bonding": 3, "is_polar": false, "nearest_neighbours_Å": {"Ba–Ag": 3.39, "Ba–Ba": 4.05}, "neighbours": {"Ba1": "12 Ba at 4.32 to 4.77 Å [cuboctahedron]", "Ba2": "2 Ag at 3.79 Å and 9 Ba at 4.05 to 4.77 Å", "Ba3": "2 Ag at 3.39 Å (79° apart) and 10 Ba at 4.05 to 4.72 Å", "Ag": "8 Ba (4 at 3.39 and 4 at 3.79 Å)"}, "lowest_mixture_of_other_formulas": [{"formula": "Ba", "share_of_atoms": 0.667}, {"formula": "BaAg", "space_group": "Pnma", "share_of_atoms": 0.333, "formation_energy_eV_per_atom": -0.267, "structure_is_from": "the Materials Project"}], "energy_above_that_mixture_meV_per_atom": 16}, "notes_on_the_results": {"notes": ["Another structure of this formula, one from Alexandria in space group P4/mmm, lies 5 meV per atom below the crystal, which counts as a tie, and its volume is about 2% smaller.", "Only some starts reach its moments, and DFT often gives such a metal moments that the real one lacks, so this one's may not be real."]}, "run_times": {"relaxation_and_ground_state": ["The learned potential PET-MAD, first guess at the structure, which DFT may not use (6 atoms): 15 s on 4 vCPUs (AMD EPYC).", "r²SCAN single point, 7 runs (6 atoms): from 9 s (144 k-points, light settings) to 6.0 min (144 k-points, spin-polarised, light settings) on 4 vCPUs, summing to 12 min.", "r²SCAN single point, 5 runs (spin-polarised, light settings): from 14 s (6 atoms, 160 k-points) to 3.4 min (12 atoms, 80 k-points) on 16 vCPUs, summing to 5.4 min.", "r²SCAN relaxation, 8 runs (6 atoms): from 12 s (120 k-points, 5 steps) to 2.0 min (288 k-points, spin-polarised, 3 steps) on 16 vCPUs, summing to 6.9 min.", "r²SCAN single point with band energies (6 atoms, 288 k-points, bands at 232 k-points, spin-polarised): 1.8 min on 16 vCPUs (AMD EPYC).", "Together these used 4.6 vCPU-hours."]}}